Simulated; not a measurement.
{"formula": "ZnSe2O5", "space_group": "Pbcn", "property": "point defect", "of": {"defect": "Cu on Zn's site"}, "method": {"name": "r²SCAN supercell at one k-point, searched from several starting structures in PBEsol, corrected for its size, and set against HSE06's band edges", "program": "VASP 6.6.1, with our DFT code for the band edges and the permittivity, and pydefect 0.10.1 for the correction", "known_error": "Twenty-four acceptors' levels were 0.26 eV from measured ones on average, and mostly too deep; formation energies were 0.5 eV off for Schottky and Frenkel pairs, nearly all in halides, and a like calculation of neutral oxygen vacancies was 0.8 eV off."}, "notes": ["Charges from +1 to −3 were calculated, in a supercell of 128 atoms whose images lie 12.5 Å apart. There, at one mean-value k-point, away from Γ, VASP relaxed 19 defect structures with PBEsol, and then, with r²SCAN, the best at each charge that the defect held. A relaxation stops, often at its first step in the second functional, once it is predicted to gain under 4 meV more in the first or 8 meV in the second, and that gain is counted. One that runs out of steps may have up to 50 meV left. The size correction (after Kumagai and Oba) uses a static permittivity of 9.5 to 15.0 by axis.", "Each charge's spin was chosen at a k-point that splits degenerate levels, and in PBEsol unless another came close there, so a higher one may be the true one. Only the nearest neighbours are listed, so longer bonds may be left out.", "The remaining notes are on the crystal's structure and ground state.", "The gap in r²SCAN is typically 20 to 30% too narrow, by our tests."], "caution": "Some of these results are doubtful; see the notes after them.", "structure": {"cell": {"a": 6.801, "b": 10.436, "c": 6.055}, "sites": [["Zn", "4c", 0, 0.0597, 0.25], ["Se", "8d", 0.1319, 0.3453, 0.0296], ["O", "4c", 0, 0.4309, 0.25], ["O", "8d", 0.1579, 0.0668, 0.5448], ["O", "8d", 0.1951, 0.2097, 0.1569]], "relaxed_in": "r²SCAN", "starting_structure": "a calculated one from the Materials Project"}, "values": {"stable_charges": null, "transition_levels": null, "formation_energy_with_fermi_level_at_valence_band_top_eV": null, "formation_energy_with_fermi_level_in_mid_gap_eV": null}, "ground_state": {"method": "r²SCAN", "program": "our DFT code", "energy_above_hull_meV_per_atom": 0, "magnetic_order": "none"}, "notes_on_the_results": {"notes": ["The band edges are HSE06's, by our DFT code, 4.4 eV apart. Aligned by the mean electrostatic potential, HSE06's valence-band top lies 0.54 eV below r²SCAN's, and its conduction-band bottom 0.36 eV above r²SCAN's, whose gap is 3.50 eV with the supercell's settings. Unless it is said below, a deep level stays put while those edges move, so its depth changes by that edge's shift.", "The defect's levels aren't settled, since at a charge of −1 a run didn't finish or didn't settle.", "The study goes on without counting those runs of the defect, so none of the numbers below is settled. As the Fermi level rises through the gap, the defect's charge goes from +1 to 0, then −1, then −3. (+1/0) lies 0.75 eV above the valence-band top and 3.66 eV below the conduction-band bottom. (0/−1) lies 2.71 eV above the valence-band top and 1.69 eV below the conduction-band bottom. (−1/−3) lies 3.45 eV above the valence-band top and 0.96 eV below the conduction-band bottom. It takes more than one electron at once (negative U), and there the charge −2 lies 0.26 eV higher.", "At a charge of −1, it has 6 O at 2.11 to 2.26 Å, where Zn had 6 O at 2.08 to 2.13 Å. At a charge of 0, with one unpaired electron and 73% of the atoms' spin on one Cu, it has 6 O at 1.98 to 2.18 Å, where Zn had 6 O at 2.08 to 2.13 Å. At a charge of +1, with two unpaired electrons and 48% of the atoms' spin on one Cu, it has 6 O at 2.01 to 2.06 Å, where Zn had 6 O at 2.08 to 2.13 Å. At a charge of −3, it has 6 O at 2.10 to 2.36 Å, where Zn had 6 O at 2.08 to 2.13 Å, and one O atom has moved 1.0 Å off its site.", "Formation energy, not settled: 0.28 eV with the Fermi level in mid-gap (−0.47 eV at the valence-band top and −3.32 eV at the conduction-band bottom), with chemical potentials, counted from the elements at 0 K, of −0.78 eV for Cu and −2.72 eV for Zn, in equilibrium with elemental Se, solid ZnSeO₃ from the Materials Project and solid CuSe₂O₅ from the Materials Project. By these energies the crystal can't form from O₂ at 1000 K and 1 bar (−1.10 eV for O), so the growth that needs the least of that gas is taken, whether or not it is the best. Where the energy is below zero, the defect would form until it had moved the Fermi level.", "At a charge of −1 the defect can capture a hole from the valence-band top, which frees 2.71 eV. Its luminescence isn't settled, since its levels aren't, so these numbers are only for information. The atoms then move, by 2.4 amu^½ Å in mass-weighted distance, and give 0.65 eV to phonons, so the emission peaks at 2.07 eV. Of that relaxation, 0.26 eV is the correction for the cell's size, mostly for the ions' polarisation beyond it. The motion and its forces are only those within the cell. By the forces that set off that motion, the phonons' mean energy is 62 meV, and so the Huang–Rhys factor is 10. That makes the band 0.47 eV wide at half its height in the cold, and 0.52 eV at 300 K. The two states' parabolas cross 1.6 eV up, which is the classical barrier to capture without light. Any error in HSE06's gap passes into these energies.", "At a charge of −1 at least one starting structure didn't settle, or rearranged the whole cell, and is left out. Where Cu has a partly filled d or f shell, its levels are less sure, since r²SCAN misplaces such a shell."]}, "run_times": {"this_property": ["Our DFT code, r²SCAN single point (32 atoms, 24 k-points): 18 s on 4 vCPUs (AMD EPYC).", "Our DFT code, HSE06 single point with band energies (32 atoms, 18 k-points, bands at 1 k-point): 2.3 min on 16 vCPUs (AMD EPYC).", "Our DFT code, r²SCAN single point with band energies (32 atoms, 75 k-points, bands at 4 k-points): 12 s on 16 vCPUs (AMD EPYC).", "Our DFT code, r²SCAN DFPT Γ-point phonons, permittivity and Born charges with their ground state (32 atoms, 24 k-points, further k-points of its own for the field's response): 1.7 min on 16 vCPUs (AMD EPYC).", "pydefect, finite-size charge corrections, 21 runs: 2 to 3 s each on 4 vCPUs, summing to 55 s.", "Its runs, timed or not, include those on the perfect crystal, and any on an element, but not those behind its hull of competing phases."]}}